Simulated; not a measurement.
{"material": "amorphous Ga₀.₉Ba₀.₁O₁.₄₅ on 4H-SiC", "family": "amorphous insulators on GaN and silicon carbide", "design": {"channel": "4H-SiC", "host": "Ga", "guest": "Ba", "share": 0.1, "nitrogen": 0}, "what": "one periodic stack of amorphous Ga₀.₉Ba₀.₁O₁.₄₅ and 4H-SiC(0001), with two interfaces", "formula": "Ba5Ga42C120H24O80Si120", "method": "Quenched from the melt with the learned potential PET-MAD, and partly relaxed in r²SCAN with the channel's inner planes held. The barriers use this stack's line-up, HSE06 edges for the channel, and dielectric-dependent PBE0 edges for the vibrating glass. The channel is two mirrored halves, whose backs are capped with hydrogen and face each other across a gap.", "check_against_measurements": {"summary": "Barriers for holes were compared with 18 photoemission values from three groups, mostly of simple oxides on GaN. A change of insulator within one group's values was 0.63 eV off, against 1.03 eV for predicting no change, but among the metal oxides alone it was hardly better than predicting no change. Barriers for electrons failed the same check (1.6 eV off, no better than no change), and oxynitrides, the interface's own dipole and the other properties are unchecked.", "properties": {"barrier for holes": {"bar": "missed, with an error in a change of 0.63 eV, where 0.5 was allowed and predicting no change gives 1.03", "least_change_taken_as_resolved": "0.65 eV"}}, "failed": {"barrier for electrons": "an error in a change of 1.63 eV, against a bar of 0.50 and 1.60 for predicting no change"}}, "known_limit": "Against 12 measured cases on GaN and SiC, ten of this method's conduction edges were within about 0.8 eV, as often high as low. MgO's was about 3 eV too low, and that of an oxide of Al and Ti 1.5 eV too high. So a change in the barrier for electrons between insulators was no better than predicting none.", "caveats": ["By our own rule, a cell is partly crystallised if its cations' strongest Bragg peak is over half a perfect crystal's. Glassy ones have 0.15 to 0.4 of it, and some lie between.", "The hybrid's gaps of these glasses can miss those of real films by about 2 eV either way. Silica's is 9.9 eV against a measured 8.9 (Afanas'ev and Stesmans, 2000), and MgO's barriers on GaN are 2.3 eV for holes and 0.1 for electrons, against a measured 1.2 and 2.8 (Supardan and colleagues, 2019)."], "quench_ps": 13.8, "partly_crystallised": false, "strongest_bragg_peak_of_the_cations": 0.275, "barriers_ev": {"electrons": -0.92, "holes": 2.879}, "r2scan_gap_at_one_k_point_ev": 1.998, "largest_force_left_ev_angstrom": 0.105, "structure_from_learned_potential": {"lattice_angstrom": [[9.228, 5.328, 0.0], [-9.228, 5.328, 0.0], [0.0, 0.0, 46.311]], "sites_fractional": [["Si", 0.0023, 0.5028, 0.5909], ["Si", 0.1698, 0.8361, 0.5919], ["Si", 0.0031, 0.9996, 0.5928], ["Si", 0.1692, 0.3354, 0.5921], ["Si", 0.3326, 0.6677, 0.5908], ["Si", 0.3336, 0.1698, 0.5924], ["Si", 0.5011, 0.5042, 0.5929], ["Si", 0.6697, 0.8352, 0.5916], ["Si", 0.5033, 0.0038, 0.591], ["Si", 0.6714, 0.3371, 0.5919], ["Si", 0.8368, 0.669, 0.5912], ["Si", 0.8335, 0.1651, 0.5922], ["C", 0.1683, 0.6693, 0.5777], ["C", 0.3358, 0.0042, 0.5784], ["C", 0.1678, 0.169, 0.5785], ["C", 0.3345, 0.5019, 0.5781], ["C", 0.501, 0.8343, 0.5782], ["C", 0.5015, 0.3367, 0.5795], ["C", 0.6672, 0.6675, 0.5785], ["C", 0.8362, 0.0003, 0.5785], ["C", 0.669, 0.1687, 0.5778], ["C", 0.8363, 0.5021, 0.5775], ["C", 0.0037, 0.8352, 0.5779], ["C", 0.0015, 0.3336, 0.5788], ["Si", 0.1667, 0.6672, 0.5372], ["Si", 0.3336, 0.001, 0.5376], ["Si", 0.1666, 0.167, 0.5378], ["Si", 0.3336, 0.5002, 0.5374], ["Si", 0.5001, 0.8334, 0.5374], ["Si", 0.5001, 0.3339, 0.5381], ["Si", 0.6664, 0.6666, 0.5377], ["Si", 0.8339, 1.0, 0.5378], ["Si", 0.667, 0.167, 0.5374], ["Si", 0.8339, 0.5002, 0.5373], ["Si", 0.0008, 0.8337, 0.5376], ["Si", 0.0001, 0.3329, 0.5377], ["C", 0.1667, 0.5, 0.5239], ["C", 0.3333, 0.8333, 0.5239], ["C", 0.1667, 1.0, 0.5239], ["C", 0.3333, 0.3333, 0.5239], ["C", 0.5, 0.6667, 0.5239], ["C", 0.5, 0.1667, 0.5239], ["C", 0.6667, 0.5, 0.5239], ["C", 0.8333, 0.8333, 0.5239], ["C", 0.6667, 1.0, 0.5239], ["C", 0.8333, 0.3333, 0.5239], ["C", 0.0, 0.6667, 0.5239], ["C", 0.0, 0.1667, 0.5239], ["Si", 0.1667, 0.5, 0.483], ["Si", 0.3333, 0.8333, 0.483], ["Si", 0.1667, 1.0, 0.483], ["Si", 0.3333, 0.3333, 0.483], ["Si", 0.5, 0.6667, 0.483], ["Si", 0.5, 0.1667, 0.483], ["Si", 0.6667, 0.5, 0.483], ["Si", 0.8333, 0.8333, 0.483], ["Si", 0.6667, 1.0, 0.483], ["Si", 0.8333, 0.3333, 0.483], ["Si", 0.0, 0.6667, 0.483], ["Si", 0.0, 0.1667, 0.483], ["C", 0.1667, 0.6667, 0.4694], ["C", 0.3333, 0.0, 0.4694], ["C", 0.1667, 0.1667, 0.4694], ["C", 0.3333, 0.5, 0.4694], ["C", 0.5, 0.8333, 0.4694], ["C", 0.5, 0.3333, 0.4694], ["C", 0.6667, 0.6667, 0.4694], ["C", 0.8333, 0.0, 0.4694], ["C", 0.6667, 0.1667, 0.4694], ["C", 0.8333, 0.5, 0.4694], ["C", 0.0, 0.8333, 0.4694], ["C", 0.0, 0.3333, 0.4694], ["Si", 0.1667, 0.6667, 0.4286], ["Si", 0.3333, 0.0, 0.4286], ["Si", 0.1667, 0.1667, 0.4286], ["Si", 0.3333, 0.5, 0.4286], ["Si", 0.5, 0.8333, 0.4286], ["Si", 0.5, 0.3333, 0.4286], ["Si", 0.6667, 0.6667, 0.4286], ["Si", 0.8333, 0.0, 0.4286], ["Si", 0.6667, 0.1667, 0.4286], ["Si", 0.8333, 0.5, 0.4286], ["Si", 0.0, 0.8333, 0.4286], ["Si", 0.0, 0.3333, 0.4286], ["C", 1.0, 0.5, 0.4152], ["C", 0.1667, 0.8333, 0.4152], ["C", 0.0, 0.0, 0.4152], ["C", 0.1667, 0.3333, 0.4152], ["C", 0.3333, 0.6667, 0.4152], ["C", 0.3333, 0.1667, 0.4152], ["C", 0.5, 0.5, 0.4152], ["C", 0.6667, 0.8333, 0.4152], ["C", 0.5, 1.0, 0.4152], ["C", 0.6667, 0.3333, 0.4152], ["C", 0.8333, 0.6667, 0.4152], ["C", 0.8333, 0.1667, 0.4152], ["Si", 1.0, 0.5, 0.3743], ["Si", 0.1667, 0.8333, 0.3743], ["Si", 0.0, 0.0, 0.3743], ["Si", 0.1667, 0.3333, 0.3743], ["Si", 0.3333, 0.6667, 0.3743], ["Si", 0.3333, 0.1667, 0.3743], ["Si", 0.5, 0.5, 0.3743], ["Si", 0.6667, 0.8333, 0.3743], ["Si", 0.5, 1.0, 0.3743], ["Si", 0.6667, 0.3333, 0.3743], ["Si", 0.8333, 0.6667, 0.3743], ["Si", 0.8333, 0.1667, 0.3743], ["C", 0.1667, 0.6667, 0.3607], ["C", 0.3333, 0.0, 0.3607], ["C", 0.1667, 0.1667, 0.3607], ["C", 0.3333, 0.5, 0.3607], ["C", 0.5, 0.8333, 0.3607], ["C", 0.5, 0.3333, 0.3607], ["C", 0.6667, 0.6667, 0.3607], ["C", 0.8333, 0.0, 0.3607], ["C", 0.6667, 0.1667, 0.3607], ["C", 0.8333, 0.5, 0.3607], ["C", 0.0, 0.8333, 0.3607], ["C", 0.0, 0.3333, 0.3607], ["H", 0.1667, 0.6667, 0.3375], ["H", 0.3333, 0.0, 0.3375], ["H", 0.1667, 0.1667, 0.3375], ["H", 0.3333, 0.5, 0.3375], ["H", 0.5, 0.8333, 0.3375], ["H", 0.5, 0.3333, 0.3375], ["H", 0.6667, 0.6667, 0.3375], ["H", 0.8333, 0.0, 0.3375], ["H", 0.6667, 0.1667, 0.3375], ["H", 0.8333, 0.5, 0.3375], ["H", 0.0, 0.8333, 0.3375], ["H", 0.0, 0.3333, 0.3375], ["Si", 0.9982, 0.5015, 0.0012], ["Si", 0.1659, 0.8363, 0.0005], ["Si", 0.9984, 0.0031, 0.9991], ["Si", 0.1627, 0.3387, 0.9986], ["Si", 0.3317, 0.6695, 0.0008], ["Si", 0.3359, 0.1728, 0.9989], ["Si", 0.4992, 0.5052, 0.9993], ["Si", 0.6637, 0.8359, 0.0003], ["Si", 0.4974, 0.005, 0.9994], ["Si", 0.6656, 0.3395, 1.0], ["Si", 0.8305, 0.6691, 0.0009], ["Si", 0.8297, 0.168, 0.9997], ["C", 0.1655, 0.6693, 0.0141], ["C", 0.3312, 0.0032, 0.0134], ["C", 0.1664, 0.1712, 0.0119], ["C", 0.3318, 0.5023, 0.0132], ["C", 0.4983, 0.8377, 0.0133], ["C", 0.4994, 0.3389, 0.0136], ["C", 0.6651, 0.6699, 0.0137], ["C", 0.8315, 0.0013, 0.0136], ["C", 0.6639, 0.1703, 0.013], ["C", 0.8327, 0.5034, 0.014], ["C", 0.9992, 0.8361, 0.0131], ["C", 0.997, 0.3348, 0.0136], ["Si", 0.1666, 0.6672, 0.0546], ["Si", 0.333, 0.0006, 0.0542], ["Si", 0.1668, 0.1677, 0.0535], ["Si", 0.333, 0.4999, 0.0541], ["Si", 0.4999, 0.8344, 0.0543], ["Si", 0.4997, 0.3343, 0.0541], ["Si", 0.6663, 0.6671, 0.0544], ["Si", 0.8331, 0.0001, 0.0542], ["Si", 0.666, 0.1672, 0.054], ["Si", 0.833, 0.5002, 0.0546], ["Si", 1.0, 0.834, 0.0542], ["Si", 0.9995, 0.3333, 0.0543], ["C", 0.1667, 0.5, 0.0678], ["C", 0.3333, 0.8333, 0.0678], ["C", 0.1667, 1.0, 0.0678], ["C", 0.3333, 0.3333, 0.0678], ["C", 0.5, 0.6667, 0.0678], ["C", 0.5, 0.1667, 0.0678], ["C", 0.6667, 0.5, 0.0678], ["C", 0.8333, 0.8333, 0.0678], ["C", 0.6667, 1.0, 0.0678], ["C", 0.8333, 0.3333, 0.0678], ["C", 0.0, 0.6667, 0.0678], ["C", 0.0, 0.1667, 0.0678], ["Si", 0.1667, 0.5, 0.1087], ["Si", 0.3333, 0.8333, 0.1087], ["Si", 0.1667, 1.0, 0.1087], ["Si", 0.3333, 0.3333, 0.1087], ["Si", 0.5, 0.6667, 0.1087], ["Si", 0.5, 0.1667, 0.1087], ["Si", 0.6667, 0.5, 0.1087], ["Si", 0.8333, 0.8333, 0.1087], ["Si", 0.6667, 1.0, 0.1087], ["Si", 0.8333, 0.3333, 0.1087], ["Si", 0.0, 0.6667, 0.1087], ["Si", 0.0, 0.1667, 0.1087], ["C", 0.1667, 0.6667, 0.1224], ["C", 0.3333, 0.0, 0.1224], ["C", 0.1667, 0.1667, 0.1224], ["C", 0.3333, 0.5, 0.1224], ["C", 0.5, 0.8333, 0.1224], ["C", 0.5, 0.3333, 0.1224], ["C", 0.6667, 0.6667, 0.1224], ["C", 0.8333, 0.0, 0.1224], ["C", 0.6667, 0.1667, 0.1224], ["C", 0.8333, 0.5, 0.1224], ["C", 0.0, 0.8333, 0.1224], ["C", 0.0, 0.3333, 0.1224], ["Si", 0.1667, 0.6667, 0.1631], ["Si", 0.3333, 0.0, 0.1631], ["Si", 0.1667, 0.1667, 0.1631], ["Si", 0.3333, 0.5, 0.1631], ["Si", 0.5, 0.8333, 0.1631], ["Si", 0.5, 0.3333, 0.1631], ["Si", 0.6667, 0.6667, 0.1631], ["Si", 0.8333, 0.0, 0.1631], ["Si", 0.6667, 0.1667, 0.1631], ["Si", 0.8333, 0.5, 0.1631], ["Si", 0.0, 0.8333, 0.1631], ["Si", 0.0, 0.3333, 0.1631], ["C", 1.0, 0.5, 0.1766], ["C", 0.1667, 0.8333, 0.1766], ["C", 0.0, 0.0, 0.1766], ["C", 0.1667, 0.3333, 0.1766], ["C", 0.3333, 0.6667, 0.1766], ["C", 0.3333, 0.1667, 0.1766], ["C", 0.5, 0.5, 0.1766], ["C", 0.6667, 0.8333, 0.1766], ["C", 0.5, 1.0, 0.1766], ["C", 0.6667, 0.3333, 0.1766], ["C", 0.8333, 0.6667, 0.1766], ["C", 0.8333, 0.1667, 0.1766], ["Si", 1.0, 0.5, 0.2175], ["Si", 0.1667, 0.8333, 0.2175], ["Si", 0.0, 0.0, 0.2175], ["Si", 0.1667, 0.3333, 0.2175], ["Si", 0.3333, 0.6667, 0.2175], ["Si", 0.3333, 0.1667, 0.2175], ["Si", 0.5, 0.5, 0.2175], ["Si", 0.6667, 0.8333, 0.2175], ["Si", 0.5, 1.0, 0.2175], ["Si", 0.6667, 0.3333, 0.2175], ["Si", 0.8333, 0.6667, 0.2175], ["Si", 0.8333, 0.1667, 0.2175], ["C", 0.1667, 0.6667, 0.2311], ["C", 0.3333, 0.0, 0.2311], ["C", 0.1667, 0.1667, 0.2311], ["C", 0.3333, 0.5, 0.2311], ["C", 0.5, 0.8333, 0.2311], ["C", 0.5, 0.3333, 0.2311], ["C", 0.6667, 0.6667, 0.2311], ["C", 0.8333, 0.0, 0.2311], ["C", 0.6667, 0.1667, 0.2311], ["C", 0.8333, 0.5, 0.2311], ["C", 0.0, 0.8333, 0.2311], ["C", 0.0, 0.3333, 0.2311], ["H", 0.1667, 0.6667, 0.2542], ["H", 0.3333, 0.0, 0.2542], ["H", 0.1667, 0.1667, 0.2542], ["H", 0.3333, 0.5, 0.2542], ["H", 0.5, 0.8333, 0.2542], ["H", 0.5, 0.3333, 0.2542], ["H", 0.6667, 0.6667, 0.2542], ["H", 0.8333, 0.0, 0.2542], ["H", 0.6667, 0.1667, 0.2542], ["H", 0.8333, 0.5, 0.2542], ["H", 0.0, 0.8333, 0.2542], ["H", 0.0, 0.3333, 0.2542], ["Ga", 0.4476, 0.3494, 0.8414], ["O", 0.6019, 0.5403, 0.8557], ["Ga", 0.9656, 0.5232, 0.8922], ["O", 0.5965, 0.9191, 0.8134], ["O", 0.6841, 0.6803, 0.6765], ["O", 0.298, 0.195, 0.7985], ["Ga", 0.8322, 0.3706, 0.6501], ["Ga", 0.9892, 0.6349, 0.7791], ["O", 0.6791, 0.0267, 0.7469], ["O", 0.729, 0.1149, 0.8641], ["O", 0.8236, 0.1556, 0.9649], ["O", 0.8152, 0.3192, 0.722], ["O", 0.9553, 0.6526, 0.7367], ["O", 0.9885, 0.0009, 0.9638], ["O", 0.164, 0.3438, 0.7845], ["Ga", 0.3029, 0.6698, 0.891], ["O", 0.6025, 0.3542, 0.8227], ["O", 0.1395, 0.6603, 0.9205], ["Ga", 0.3316, 0.6294, 0.707], ["O", 0.9844, 0.0634, 0.8266], ["O", 0.4711, 0.7312, 0.8647], ["Ga", 0.1887, 0.8363, 0.6966], ["O", 0.6021, 0.2467, 0.7712], ["O", 0.3209, 0.6654, 0.6271], ["O", 0.1199, 0.0236, 0.8785], ["O", 0.9443, 0.74, 0.8476], ["O", 0.0397, 0.0428, 0.7411], ["Ga", 0.8967, 0.2346, 0.6982], ["Ga", 0.6268, 0.4208, 0.7846], ["Ga", 0.6692, 0.5305, 0.9384], ["O", 0.2879, 0.3693, 0.8407], ["Ba", 0.3207, 0.9752, 0.7843], ["O", 0.0244, 0.8304, 0.7803], ["O", 0.682, 0.3441, 0.6265], ["Ga", 0.6115, 0.6849, 0.8786], ["Ga", 0.3265, 0.3361, 0.7714], ["O", 0.6212, 0.6646, 0.917], ["O", 0.1854, 0.3511, 0.6282], ["Ga", 0.1611, 0.4929, 0.6502], ["O", 0.342, 0.0241, 0.9164], ["O", 0.0346, 0.8439, 0.6777], ["O", 0.3225, 0.1735, 0.6283], ["Ga", 0.6314, 0.9274, 0.8517], ["Ga", 0.9592, 0.9299, 0.8568], ["O", 0.8409, 0.5212, 0.6766], ["O", 0.2088, 0.9067, 0.7318], ["O", 0.4371, 0.8098, 0.9171], ["O", 0.3232, 0.3052, 0.7323], ["O", 0.6682, 0.8376, 0.6272], ["O", 0.8368, 0.6677, 0.6254], ["O", 0.0027, 0.5092, 0.9655], ["O", 0.5033, 0.4939, 0.78], ["O", 0.8307, 0.6632, 0.9651], ["Ga", 0.6227, 0.313, 0.8873], ["O", 0.8026, 0.0377, 0.6884], ["O", 0.2497, 0.5797, 0.7425], ["O", 0.4805, 0.3241, 0.675], ["O", 0.6585, 0.8369, 0.9643], ["Ga", 0.648, 0.1762, 0.7393], ["O", 0.8599, 0.5845, 0.9158], ["O", 0.6616, 0.3499, 0.9648], ["Ba", 0.8006, 0.8722, 0.7887], ["O", 0.7584, 0.8484, 0.8594], ["Ga", 0.2961, 0.0272, 0.8778], ["Ga", 0.3518, 0.8404, 0.6483], ["Ga", 0.1284, 0.4785, 0.9387], ["O", 0.9576, 0.4426, 0.7748], ["O", 0.8254, 0.1589, 0.6272], ["Ga", 0.4807, 0.3185, 0.7148], ["O", 0.1863, 0.1709, 0.6766], ["Ga", 0.1571, 0.0065, 0.6511], ["O", 0.5018, 0.1582, 0.7153], ["O", 0.2322, 0.7, 0.6822], ["O", 0.5408, 0.3643, 0.9174], ["O", 0.0121, 0.9942, 0.6275], ["O", 0.989, 0.3718, 0.6707], ["O", 0.3519, 0.18, 0.9639], ["O", 0.3309, 0.6723, 0.9654], ["O", 0.2954, 0.5218, 0.915], ["O", 0.8045, 0.5726, 0.7983], ["O", 0.8651, 0.0487, 0.9114], ["Ga", 0.1564, 0.2193, 0.8177], ["O", 0.6496, 0.4816, 0.7275], ["Ga", 0.5047, 0.1602, 0.6727], ["Ga", 0.1225, 0.7446, 0.8411], ["O", 0.1335, 0.6103, 0.8663], ["Ga", 0.9937, 0.664, 0.9458], ["Ba", 0.3572, 0.6276, 0.8102], ["O", 0.6858, 0.1852, 0.6698], ["Ga", 0.3329, 0.3343, 0.6528], ["O", 0.4426, 0.2165, 0.8681], ["Ba", 0.7772, 0.2377, 0.8142], ["Ga", 0.5355, 0.6819, 0.6527], ["Ga", 0.0872, 0.4149, 0.7544], ["Ga", 0.8251, 0.9979, 0.9485], ["O", 0.9755, 0.3673, 0.9084], ["O", 0.1876, 0.8458, 0.6273], ["O", 0.793, 0.8114, 0.7333], ["O", 0.5274, 0.7249, 0.7196], ["Ga", 0.5144, 0.1917, 0.9418], ["O", 0.5112, 0.5273, 0.9638], ["O", 0.3275, 0.9868, 0.6706], ["Ga", 0.0168, 0.8616, 0.7411], ["O", 0.0094, 0.5026, 0.6264], ["Ga", 0.3295, 0.8688, 0.9391], ["Ga", 0.7015, 0.9181, 0.7192], ["Ga", 0.7698, 0.5526, 0.8393], ["Ba", 0.2014, 0.2108, 0.922], ["Ga", 0.8344, 0.497, 0.7156], ["O", 0.653, 0.1984, 0.913], ["O", 0.1553, 0.3519, 0.9635], ["Ga", 0.6838, 0.0142, 0.6517], ["O", 0.4841, 0.0113, 0.9637], ["O", 0.517, 0.843, 0.668], ["Ga", 0.4744, 0.6704, 0.9399], ["O", 0.1507, 0.6924, 0.805], ["O", 0.7994, 0.4298, 0.8655], ["O", 0.4874, 0.5101, 0.6289], ["O", 0.1613, 0.8264, 0.9642], ["O", 0.3344, 0.5186, 0.6739], ["Ga", 0.8085, 0.1774, 0.9015], ["Ga", 0.8588, 0.6944, 0.6629], ["Ga", 0.1386, 0.1773, 0.7147], ["O", 0.2889, 0.9147, 0.8477], ["O", 0.0526, 0.2896, 0.7229], ["O", 0.5058, 0.9986, 0.6265], ["Ga", 0.6498, 0.6481, 0.7159]]}, "structure_after_r2scan": {"lattice_angstrom": [[9.228, 5.328, 0.0], [-9.228, 5.328, 0.0], [0.0, 0.0, 46.311]], "sites_fractional": [["Si", 0.0008, 0.5001, 0.5911], ["Si", 0.1683, 0.8337, 0.5914], ["Si", 0.0019, 0.9977, 0.5926], ["Si", 0.1675, 0.3323, 0.5915], ["Si", 0.3309, 0.6642, 0.5904], ["Si", 0.3325, 0.1672, 0.5924], ["Si", 0.5003, 0.5042, 0.5928], ["Si", 0.6707, 0.8356, 0.5908], ["Si", 0.5021, 0.0011, 0.5907], ["Si", 0.6692, 0.3351, 0.5921], ["Si", 0.836, 0.6674, 0.5913], ["Si", 0.8325, 0.165, 0.5919], ["C", 0.1665, 0.6667, 0.5778], ["C", 0.3351, 0.0021, 0.5784], ["C", 0.167, 0.1665, 0.5784], ["C", 0.3333, 0.4995, 0.5779], ["C", 0.5001, 0.8321, 0.5781], ["C", 0.5003, 0.3355, 0.5799], ["C", 0.6674, 0.6671, 0.5784], ["C", 0.8364, 0.0011, 0.5784], ["C", 0.6675, 0.1673, 0.5779], ["C", 0.835, 0.5003, 0.5779], ["C", 0.0022, 0.8332, 0.5779], ["C", 0.0004, 0.3323, 0.5786], ["Si", 0.1661, 0.6666, 0.5372], ["Si", 0.3335, 0.0008, 0.5375], ["Si", 0.1665, 0.1665, 0.5376], ["Si", 0.3334, 0.4998, 0.5373], ["Si", 0.4999, 0.8329, 0.5373], ["Si", 0.4998, 0.3338, 0.5381], ["Si", 0.6664, 0.6664, 0.5375], ["Si", 0.8342, 0.0003, 0.5376], ["Si", 0.6668, 0.1668, 0.5374], ["Si", 0.8338, 0.5, 0.5374], ["Si", 0.0005, 0.8333, 0.5375], ["Si", 0.9998, 0.3327, 0.5376], ["C", 0.1667, 0.5, 0.5239], ["C", 0.3333, 0.8333, 0.5239], ["C", 0.1667, 1.0, 0.5239], ["C", 0.3333, 0.3333, 0.5239], ["C", 0.5, 0.6667, 0.5239], ["C", 0.5, 0.1667, 0.5239], ["C", 0.6667, 0.5, 0.5239], ["C", 0.8333, 0.8333, 0.5239], ["C", 0.6667, 1.0, 0.5239], ["C", 0.8333, 0.3333, 0.5239], ["C", 0.0, 0.6667, 0.5239], ["C", 0.0, 0.1667, 0.5239], ["Si", 0.1667, 0.5, 0.483], ["Si", 0.3333, 0.8333, 0.483], ["Si", 0.1667, 1.0, 0.483], ["Si", 0.3333, 0.3333, 0.483], ["Si", 0.5, 0.6667, 0.483], ["Si", 0.5, 0.1667, 0.483], ["Si", 0.6667, 0.5, 0.483], ["Si", 0.8333, 0.8333, 0.483], ["Si", 0.6667, 1.0, 0.483], ["Si", 0.8333, 0.3333, 0.483], ["Si", 0.0, 0.6667, 0.483], ["Si", 0.0, 0.1667, 0.483], ["C", 0.1667, 0.6667, 0.4694], ["C", 0.3333, 0.0, 0.4694], ["C", 0.1667, 0.1667, 0.4694], ["C", 0.3333, 0.5, 0.4694], ["C", 0.5, 0.8333, 0.4694], ["C", 0.5, 0.3333, 0.4694], ["C", 0.6667, 0.6667, 0.4694], ["C", 0.8333, 0.0, 0.4694], ["C", 0.6667, 0.1667, 0.4694], ["C", 0.8333, 0.5, 0.4694], ["C", 0.0, 0.8333, 0.4694], ["C", 0.0, 0.3333, 0.4694], ["Si", 0.1667, 0.6667, 0.4286], ["Si", 0.3333, 0.0, 0.4286], ["Si", 0.1667, 0.1667, 0.4286], ["Si", 0.3333, 0.5, 0.4286], ["Si", 0.5, 0.8333, 0.4286], ["Si", 0.5, 0.3333, 0.4286], ["Si", 0.6667, 0.6667, 0.4286], ["Si", 0.8333, 0.0, 0.4286], ["Si", 0.6667, 0.1667, 0.4286], ["Si", 0.8333, 0.5, 0.4286], ["Si", 0.0, 0.8333, 0.4286], ["Si", 0.0, 0.3333, 0.4286], ["C", 1.0, 0.5, 0.4152], ["C", 0.1667, 0.8333, 0.4152], ["C", 0.0, 0.0, 0.4152], ["C", 0.1667, 0.3333, 0.4152], ["C", 0.3333, 0.6667, 0.4152], ["C", 0.3333, 0.1667, 0.4152], ["C", 0.5, 0.5, 0.4152], ["C", 0.6667, 0.8333, 0.4152], ["C", 0.5, 1.0, 0.4152], ["C", 0.6667, 0.3333, 0.4152], ["C", 0.8333, 0.6667, 0.4152], ["C", 0.8333, 0.1667, 0.4152], ["Si", 1.0, 0.5, 0.3743], ["Si", 0.1667, 0.8333, 0.3743], ["Si", 0.0, 0.0, 0.3743], ["Si", 0.1667, 0.3333, 0.3743], ["Si", 0.3333, 0.6667, 0.3743], ["Si", 0.3333, 0.1667, 0.3743], ["Si", 0.5, 0.5, 0.3743], ["Si", 0.6667, 0.8333, 0.3743], ["Si", 0.5, 1.0, 0.3743], ["Si", 0.6667, 0.3333, 0.3743], ["Si", 0.8333, 0.6667, 0.3743], ["Si", 0.8333, 0.1667, 0.3743], ["C", 0.1667, 0.6667, 0.3607], ["C", 0.3333, 0.0, 0.3607], ["C", 0.1667, 0.1667, 0.3607], ["C", 0.3333, 0.5, 0.3607], ["C", 0.5, 0.8333, 0.3607], ["C", 0.5, 0.3333, 0.3607], ["C", 0.6667, 0.6667, 0.3607], ["C", 0.8333, 0.0, 0.3607], ["C", 0.6667, 0.1667, 0.3607], ["C", 0.8333, 0.5, 0.3607], ["C", 0.0, 0.8333, 0.3607], ["C", 0.0, 0.3333, 0.3607], ["H", 0.1667, 0.6667, 0.3375], ["H", 0.3333, 0.0, 0.3375], ["H", 0.1667, 0.1667, 0.3375], ["H", 0.3333, 0.5, 0.3375], ["H", 0.5, 0.8333, 0.3375], ["H", 0.5, 0.3333, 0.3375], ["H", 0.6667, 0.6667, 0.3375], ["H", 0.8333, 0.0, 0.3375], ["H", 0.6667, 0.1667, 0.3375], ["H", 0.8333, 0.5, 0.3375], ["H", 0.0, 0.8333, 0.3375], ["H", 0.0, 0.3333, 0.3375], ["Si", 0.9987, 0.4971, 0.0015], ["Si", 0.1658, 0.832, 0.0006], ["Si", 0.9991, 0.999, 0.9997], ["Si", 0.1634, 0.334, 0.9991], ["Si", 0.3321, 0.6662, 0.0011], ["Si", 0.3362, 0.1681, 0.999], ["Si", 0.4993, 0.5005, 0.9999], ["Si", 0.6635, 0.8312, 0.0006], ["Si", 0.4976, 0.0001, 0.0], ["Si", 0.6658, 0.3351, 0.0002], ["Si", 0.8312, 0.665, 0.0009], ["Si", 0.8302, 0.1638, 0.9997], ["C", 0.1657, 0.6658, 0.0141], ["C", 0.3313, 0.9992, 0.0135], ["C", 0.1672, 0.1674, 0.0121], ["C", 0.332, 0.4991, 0.0133], ["C", 0.4987, 0.8339, 0.0136], ["C", 0.4995, 0.3348, 0.0137], ["C", 0.6656, 0.6662, 0.0138], ["C", 0.8317, 0.9977, 0.0137], ["C", 0.6646, 0.1668, 0.013], ["C", 0.8329, 0.4996, 0.014], ["C", 0.9993, 0.8324, 0.0132], ["C", 0.9972, 0.3307, 0.0137], ["Si", 0.1666, 0.6666, 0.0547], ["Si", 0.3328, 0.9998, 0.0542], ["Si", 0.167, 0.167, 0.0536], ["Si", 0.333, 0.4994, 0.0542], ["Si", 0.4999, 0.8338, 0.0544], ["Si", 0.4996, 0.3336, 0.0542], ["Si", 0.6666, 0.6665, 0.0545], ["Si", 0.833, 0.9994, 0.0543], ["Si", 0.6662, 0.1666, 0.0541], ["Si", 0.833, 0.4996, 0.0546], ["Si", 0.9999, 0.8332, 0.0543], ["Si", 0.9994, 0.3325, 0.0543], ["C", 0.1667, 0.5, 0.0678], ["C", 0.3333, 0.8333, 0.0678], ["C", 0.1667, 1.0, 0.0678], ["C", 0.3333, 0.3333, 0.0678], ["C", 0.5, 0.6667, 0.0678], ["C", 0.5, 0.1667, 0.0678], ["C", 0.6667, 0.5, 0.0678], ["C", 0.8333, 0.8333, 0.0678], ["C", 0.6667, 1.0, 0.0678], ["C", 0.8333, 0.3333, 0.0678], ["C", 0.0, 0.6667, 0.0678], ["C", 0.0, 0.1667, 0.0678], ["Si", 0.1667, 0.5, 0.1087], ["Si", 0.3333, 0.8333, 0.1087], ["Si", 0.1667, 1.0, 0.1087], ["Si", 0.3333, 0.3333, 0.1087], ["Si", 0.5, 0.6667, 0.1087], ["Si", 0.5, 0.1667, 0.1087], ["Si", 0.6667, 0.5, 0.1087], ["Si", 0.8333, 0.8333, 0.1087], ["Si", 0.6667, 1.0, 0.1087], ["Si", 0.8333, 0.3333, 0.1087], ["Si", 0.0, 0.6667, 0.1087], ["Si", 0.0, 0.1667, 0.1087], ["C", 0.1667, 0.6667, 0.1224], ["C", 0.3333, 0.0, 0.1224], ["C", 0.1667, 0.1667, 0.1224], ["C", 0.3333, 0.5, 0.1224], ["C", 0.5, 0.8333, 0.1224], ["C", 0.5, 0.3333, 0.1224], ["C", 0.6667, 0.6667, 0.1224], ["C", 0.8333, 0.0, 0.1224], ["C", 0.6667, 0.1667, 0.1224], ["C", 0.8333, 0.5, 0.1224], ["C", 0.0, 0.8333, 0.1224], ["C", 0.0, 0.3333, 0.1224], ["Si", 0.1667, 0.6667, 0.1631], ["Si", 0.3333, 0.0, 0.1631], ["Si", 0.1667, 0.1667, 0.1631], ["Si", 0.3333, 0.5, 0.1631], ["Si", 0.5, 0.8333, 0.1631], ["Si", 0.5, 0.3333, 0.1631], ["Si", 0.6667, 0.6667, 0.1631], ["Si", 0.8333, 0.0, 0.1631], ["Si", 0.6667, 0.1667, 0.1631], ["Si", 0.8333, 0.5, 0.1631], ["Si", 0.0, 0.8333, 0.1631], ["Si", 0.0, 0.3333, 0.1631], ["C", 1.0, 0.5, 0.1766], ["C", 0.1667, 0.8333, 0.1766], ["C", 0.0, 0.0, 0.1766], ["C", 0.1667, 0.3333, 0.1766], ["C", 0.3333, 0.6667, 0.1766], ["C", 0.3333, 0.1667, 0.1766], ["C", 0.5, 0.5, 0.1766], ["C", 0.6667, 0.8333, 0.1766], ["C", 0.5, 1.0, 0.1766], ["C", 0.6667, 0.3333, 0.1766], ["C", 0.8333, 0.6667, 0.1766], ["C", 0.8333, 0.1667, 0.1766], ["Si", 1.0, 0.5, 0.2175], ["Si", 0.1667, 0.8333, 0.2175], ["Si", 0.0, 0.0, 0.2175], ["Si", 0.1667, 0.3333, 0.2175], ["Si", 0.3333, 0.6667, 0.2175], ["Si", 0.3333, 0.1667, 0.2175], ["Si", 0.5, 0.5, 0.2175], ["Si", 0.6667, 0.8333, 0.2175], ["Si", 0.5, 1.0, 0.2175], ["Si", 0.6667, 0.3333, 0.2175], ["Si", 0.8333, 0.6667, 0.2175], ["Si", 0.8333, 0.1667, 0.2175], ["C", 0.1667, 0.6667, 0.2311], ["C", 0.3333, 0.0, 0.2311], ["C", 0.1667, 0.1667, 0.2311], ["C", 0.3333, 0.5, 0.2311], ["C", 0.5, 0.8333, 0.2311], ["C", 0.5, 0.3333, 0.2311], ["C", 0.6667, 0.6667, 0.2311], ["C", 0.8333, 0.0, 0.2311], ["C", 0.6667, 0.1667, 0.2311], ["C", 0.8333, 0.5, 0.2311], ["C", 0.0, 0.8333, 0.2311], ["C", 0.0, 0.3333, 0.2311], ["H", 0.1667, 0.6667, 0.2542], ["H", 0.3333, 0.0, 0.2542], ["H", 0.1667, 0.1667, 0.2542], ["H", 0.3333, 0.5, 0.2542], ["H", 0.5, 0.8333, 0.2542], ["H", 0.5, 0.3333, 0.2542], ["H", 0.6667, 0.6667, 0.2542], ["H", 0.8333, 0.0, 0.2542], ["H", 0.6667, 0.1667, 0.2542], ["H", 0.8333, 0.5, 0.2542], ["H", 0.0, 0.8333, 0.2542], ["H", 0.0, 0.3333, 0.2542], ["Ga", 0.4566, 0.3267, 0.8432], ["O", 0.6066, 0.5187, 0.856], ["Ga", 0.9716, 0.5092, 0.8931], ["O", 0.6095, 0.8971, 0.8136], ["O", 0.6913, 0.678, 0.6764], ["O", 0.2939, 0.154, 0.7954], ["Ga", 0.8269, 0.3526, 0.6495], ["Ga", 0.9932, 0.6025, 0.7811], ["O", 0.6166, 0.9939, 0.7443], ["O", 0.7348, 0.0925, 0.8646], ["O", 0.8242, 0.1477, 0.9649], ["O", 0.8064, 0.3043, 0.7227], ["O", 0.9428, 0.6297, 0.7399], ["O", 0.9897, 0.9946, 0.9644], ["O", 0.1618, 0.3106, 0.7849], ["Ga", 0.3119, 0.6556, 0.8916], ["O", 0.6083, 0.3315, 0.8233], ["O", 0.1433, 0.6493, 0.9212], ["Ga", 0.3066, 0.5924, 0.706], ["O", 0.9892, 0.03, 0.8266], ["O", 0.4792, 0.7101, 0.8653], ["Ga", 0.1934, 0.8212, 0.6946], ["O", 0.5986, 0.2295, 0.7709], ["O", 0.3172, 0.6579, 0.6266], ["O", 0.1246, 0.9971, 0.8794], ["O", 0.9516, 0.7142, 0.848], ["O", 0.0557, 0.0035, 0.7409], ["Ga", 0.8865, 0.2168, 0.6988], ["Ga", 0.6271, 0.4004, 0.7855], ["Ga", 0.669, 0.5125, 0.9395], ["O", 0.2907, 0.3316, 0.8401], ["Ba", 0.3523, 0.947, 0.7854], ["O", 0.052, 0.8056, 0.7832], ["O", 0.6779, 0.3388, 0.6269], ["Ga", 0.6178, 0.6624, 0.8797], ["Ga", 0.3232, 0.3017, 0.7704], ["O", 0.6255, 0.6477, 0.918], ["O", 0.1779, 0.3417, 0.6275], ["Ga", 0.1517, 0.482, 0.6503], ["O", 0.3465, 0.0058, 0.9173], ["O", 0.0368, 0.8295, 0.6779], ["O", 0.3191, 0.1651, 0.6285], ["Ga", 0.6426, 0.9046, 0.8521], ["Ga", 0.966, 0.902, 0.8571], ["O", 0.8398, 0.5088, 0.6769], ["O", 0.232, 0.8609, 0.7319], ["O", 0.4441, 0.7968, 0.9173], ["O", 0.3103, 0.2909, 0.7311], ["O", 0.6765, 0.8441, 0.6265], ["O", 0.8343, 0.6667, 0.6256], ["O", 0.0036, 0.5012, 0.9657], ["O", 0.4956, 0.4626, 0.7812], ["O", 0.8318, 0.6548, 0.965], ["Ga", 0.63, 0.2949, 0.8884], ["O", 0.7816, 0.0223, 0.6886], ["O", 0.223, 0.5417, 0.7411], ["O", 0.4725, 0.3232, 0.6729], ["O", 0.6581, 0.8283, 0.9645], ["Ga", 0.6272, 0.1641, 0.7366], ["O", 0.8631, 0.5692, 0.916], ["O", 0.6611, 0.342, 0.9648], ["Ba", 0.8138, 0.8368, 0.7876], ["O", 0.7666, 0.8245, 0.8609], ["Ga", 0.3026, 0.0048, 0.8787], ["Ga", 0.3518, 0.8289, 0.647], ["Ga", 0.1306, 0.4679, 0.9394], ["O", 0.9526, 0.4088, 0.7772], ["O", 0.8223, 0.1619, 0.6273], ["Ga", 0.4726, 0.3221, 0.7123], ["O", 0.1776, 0.1474, 0.6767], ["Ga", 0.1513, 0.9905, 0.6498], ["O", 0.4881, 0.16, 0.7131], ["O", 0.2235, 0.676, 0.68], ["O", 0.5437, 0.3481, 0.9172], ["O", 0.0093, 0.9905, 0.6274], ["O", 0.9806, 0.3549, 0.6718], ["O", 0.3529, 0.1716, 0.964], ["O", 0.3338, 0.67, 0.9654], ["O", 0.2998, 0.5091, 0.9163], ["O", 0.8062, 0.5554, 0.7987], ["O", 0.8721, 0.0365, 0.9123], ["Ga", 0.1611, 0.1816, 0.8165], ["O", 0.6446, 0.4771, 0.7262], ["Ga", 0.4949, 0.1579, 0.6703], ["Ga", 0.1314, 0.721, 0.8414], ["O", 0.1418, 0.5916, 0.8677], ["Ga", 0.9956, 0.6557, 0.9461], ["Ba", 0.3589, 0.5886, 0.8121], ["O", 0.6735, 0.1755, 0.6698], ["Ga", 0.314, 0.3209, 0.653], ["O", 0.4521, 0.1918, 0.8687], ["Ba", 0.7713, 0.2019, 0.8129], ["Ga", 0.5566, 0.687, 0.6507], ["Ga", 0.0765, 0.3759, 0.7556], ["Ga", 0.8251, 0.9885, 0.9494], ["O", 0.9801, 0.3523, 0.9091], ["O", 0.1841, 0.8407, 0.627], ["O", 0.7599, 0.8129, 0.7346], ["O", 0.5003, 0.6924, 0.7165], ["Ga", 0.5136, 0.1763, 0.9423], ["O", 0.5104, 0.5169, 0.9642], ["O", 0.3289, 0.9728, 0.6702], ["Ga", 0.0586, 0.8385, 0.7444], ["O", 0.0045, 0.4942, 0.627], ["Ga", 0.3331, 0.8502, 0.9404], ["Ga", 0.6567, 0.8953, 0.7173], ["Ga", 0.7757, 0.5289, 0.8398], ["Ba", 0.1909, 0.1857, 0.9233], ["Ga", 0.8279, 0.4836, 0.7157], ["O", 0.6577, 0.1805, 0.914], ["O", 0.1569, 0.3426, 0.9639], ["Ga", 0.679, 0.0105, 0.651], ["O", 0.4857, 0.001, 0.9642], ["O", 0.5162, 0.8303, 0.6673], ["Ga", 0.4787, 0.6575, 0.9407], ["O", 0.1548, 0.6527, 0.8068], ["O", 0.805, 0.4103, 0.8666], ["O", 0.4875, 0.5145, 0.6288], ["O", 0.1616, 0.819, 0.9642], ["O", 0.2993, 0.476, 0.6747], ["Ga", 0.8133, 0.1623, 0.9019], ["Ga", 0.8611, 0.6812, 0.663], ["Ga", 0.1266, 0.1447, 0.7145], ["O", 0.2961, 0.8919, 0.8485], ["O", 0.0215, 0.2348, 0.7262], ["O", 0.5042, 0.9919, 0.6264], ["Ga", 0.6478, 0.6462, 0.7154]]}, "definitions": "The barrier for holes is the channel's valence edge less the insulator's, and that for electrons is the insulator's conduction edge less the channel's. By our own rule, the glass's valence edge passes over one filled level for every 20 anions, which in oxides usually puts it 0.2 to 0.7 eV under the highest, and with nitrogen can put it further. Its conduction edge passes over up to as many empty levels that are spread over fewer than ten atoms.", "run_times": ["r²SCAN and HSE06 on the channel's crystal (8 atoms): 8 s on 16 vCPUs (Intel Xeon).", "melt, quench and vibrations of the glass with PET-MAD, 6 runs (120 atoms): 2,354 to 5,674 s each on 4 vCPUs (AMD EPYC).", "r²SCAN relaxation of the glass in the DFT code, 6 runs (120 atoms): 189 to 920 s each on 16 vCPUs (AMD EPYC, Intel Xeon).", "levels of the glass in the DFT code, once with HSE06 and twice with dielectric-dependent PBE0, 6 runs (120 atoms): 683 to 1,660 s each on 16 vCPUs (Intel Xeon).", "melt and quench of the insulator on the channel with PET-MAD, 10 runs (295 atoms): 1,328 to 2,209 s each on 16 vCPUs (AMD EPYC).", "r²SCAN relaxation of the stack in the DFT code, 10 runs (391 atoms): 235 to 447 s each on 16 vCPUs (Intel Xeon)."]}